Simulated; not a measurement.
{"formula": "Pd2HfAl", "space_group": "Fm-3m", "property": "plasma frequency and Fermi velocity", "method": {"name": "r²SCAN", "program": "The DFT code and BoltzTraP2 26.3.1", "known_error": "In our tests on 28 metals, its plasma frequencies missed the measured ones by 13% in the median and were mostly too high, most of all in the magnets Fe and FeSn, at 1.7 and 2.6 times the measured."}, "notes": ["BoltzTraP2 interpolated the bands from 120 irreducible k-points. The sums over the Fermi surface are at 300 K, without spin–orbit coupling. The plasma frequency is Drude's, unscreened. All electrons are taken to have one mean free path λ, which isn't calculated. Correlations that make electrons heavier are left out."], "values": {"plasma_frequency_eV": 4.91, "rms_fermi_velocity_1e5_m_per_s": 5.27, "resistivity_times_mean_free_path_1e-16_ohm_m2": 11.1}, "structure": {"cell": {"a": 6.386}, "sites": [["Pd", "8c", 0.25, 0.25, 0.25], ["Hf", "4a", 0, 0, 0], ["Al", "4b", 0.5, 0.5, 0.5]], "relaxed_in": "r²SCAN", "starting_structure": "a calculated one from the Materials Project"}, "ground_state": {"method": "r²SCAN", "program": "dft", "energy_above_hull_meV_per_atom": 0, "magnetic_order": "none"}, "run_times": {"this_property": ["r²SCAN single point with band energies, 3 runs (4 atoms, 9×9×9 k-mesh): from 9 s (bands at 47 k-points) to 11 s (bands at 320 k-points) on 4 vCPUs, summing to 31 s.", "BoltzTraP2, band interpolation and Boltzmann transport, 2 runs (4 atoms, 3 bands): 8 s (47 irreducible k-points) and 8 s (120 irreducible k-points) on 4 vCPUs (AMD EPYC).", "Together these used 3.1 vCPU-minutes."]}}